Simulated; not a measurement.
{"formula": "RhCuZnGa", "space_group": "Pmmm", "property": "optical response and colour of a metal", "method": {"name": "r²SCAN", "program": "dft", "known_error": "In our tests on 21 metals, its reflectance near 633 nm missed the measured one by 4 percentage points in the median, but by 19 to 28 in copper, TiN and AuAl₂, and in an earlier test by 38 in VN."}, "notes": ["The spectrum is that of independent particles, without local fields or spin–orbit coupling. The free electrons' damping isn't calculated, but taken as 0.1 eV. The transitions between bands are smeared by 0.1 eV, and their lifetimes, which would smooth peaks and dips, are left out.", "A reflectance is a flat surface's at normal incidence, and the colour is that of its mirror reflection in daylight. They and ε are means over polarisations. The film is free-standing and has that mean ε, and the sunlight is AM1.5G. The sphere is far smaller than the wavelength, and a value for a range is a mean over photon energy. The dip is the lowest clear local minimum from 390 to 750 nm, and its place is only rough.", "r²SCAN puts the filled d bands of Cu too high, so any transitions from them begin too low, in a true metal by some tenths of an eV.", "The lowest plasmon is taken as the first energy at which ε₁ rises through zero with an ε₂ under 2, or under 5 if that zero is sharp. The strongest peak of energy loss can lie far higher. Over 8 eV ε₁ often grazes zero, so the plasmon can be many eV wide, and another zero could have counted. Its energy hasn't been tested against measurement."], "values": {"unscreened_plasma_energy_of_free_electrons_eV": 6.38, "least_unscreened_plasma_energy_over_polarisations_eV": 5.7, "polarisation_of_plasmon_and_onset": "along a", "lowest_plasmon_eV": 16.46, "interband_onset_eV": null, "reflectance_percent": {"450 nm": 41, "550 nm": 36, "633 nm": 55, "650 nm": 58}, "permittivity_at_633_nm": {"ε1": -4.8, "ε2": 7.8}, "dip_in_reflectance": {"wavelength_nm": 520, "reflectance_percent": 35}, "interband_ε2": {"0.5 eV": 52, "0.75 eV": 32, "1 eV": 21, "1.25 eV": 14, "1.5 eV": 9.9, "2 eV": 7.0, "3 eV": 11, "5 eV": 11}, "plasmonic_quality_−ε1/ε2_at_633_nm": 0.62, "colour_CIELAB": {"L*": 69, "a*": 14, "b*": -1, "C*": 14}, "sunlight_absorbed_by_an_opaque_piece_percent": 37, "daylight_through_a_10_nm_film_percent": 48, "width_of_hyperbolic_range_eV": 0.0, "absorption_of_a_small_sphere_in_water_um2_per_um3": {"400 to 700 nm": 23, "700 to 1350 nm": 5.8}, "mean_interband_ε2_from_800_to_2500_nm": 23}, "structure": {"cell": {"a": 3.43, "b": 3.869, "c": 3.959}, "sites": [["Rh", "1a", 0, 0, 0], ["Cu", "1g", 0, 0.5, 0.5], ["Zn", "1d", 0.5, 0, 0.5], ["Ga", "1f", 0.5, 0.5, 0]], "relaxed_in": "r²SCAN", "starting_structure": "a calculated one from the Alexandria database"}, "ground_state": {"method": "r²SCAN", "program": "dft", "energy_above_hull_meV_per_atom": 62, "magnetic_order": "none"}, "notes_on_the_results": {"notes": ["The free electrons' plasma energy is 6.38 eV (7.1 along a, 6.2 along b and 5.7 along c). The plasmon is given for light polarised along a, where the crystal conducts best. That polarisation's ε₁ first rises through zero at 2.18 eV, but with an ε₂ of 7.3 that is too damped to count as a plasmon. The lowest zero that is sharp, or has little loss, is the plasmon at 16.46 eV.", "Up to 8 eV, the mean ε₂ of the transitions between bands has local peaks of 11 at 2.8 eV and 11 at 5.0 eV. For light polarised along a, the ε₂ of the transitions between bands is already over 1 at 0.3 eV, the lowest energy that is looked at, so no onset is given. A clear window, in which it stays under 1 just above the plasmon, is looked for only where the plasmon lies under 5 eV.", "At 633 nm, depending on the polarisation, it reflects 57% along a, 59% along b and 49% along c, a contrast of 10 points.", "Between 0.5 and 5 eV, a small sphere of it in water absorbs with its most prominent peak at 2.08 eV, where its cross-section for each volume is 30 μm² per μm³ and ε is −2.3 + 6.8i for the polarisation that absorbs most. By 5 eV that cross-section has risen further, to 40. The sphere's plasmon needs ε₁ near −3.5 and a small ε₂.", "From 4.96 eV to 6.29 eV, ε₁ is negative for one polarisation and positive for another, and that is the widest of several such stretches. But to count as hyperbolic it has to be larger in size than ε₂ in both, and no such range is 0.05 eV wide. Within that stretch it comes nearest at 6.02 eV, where ε is −1.8 + 7.5i along a, −2.1 + 9.4i along b and 2.4 + 10i along c."]}, "run_times": {"this_property": ["r²SCAN single point with independent-particle optics (4 atoms, 1,134 k-points, 567-point k-mesh for the optics, 55 bands, k·p interpolation between the k-points): 42 s on 4 vCPUs (AMD EPYC)."]}}